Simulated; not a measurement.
{"formula": "ScMg2Au", "space_group": "Cmcm", "property": "optical response and colour of a metal", "method": {"name": "r²SCAN", "program": "dft", "known_error": "In our tests on 21 metals, its reflectance near 633 nm missed the measured one by 4 percentage points in the median, but by 19 to 28 in copper, TiN and AuAl₂, and in an earlier test by 38 in VN."}, "notes": ["The spectrum is that of independent particles, without local fields or spin–orbit coupling. The free electrons' damping isn't calculated, but taken as 0.1 eV. The transitions between bands are smeared by 0.1 eV, and their lifetimes, which would smooth peaks and dips, are left out.", "A reflectance is a flat surface's at normal incidence, and the colour is that of its mirror reflection in daylight. They and ε are means over polarisations. The film is free-standing and has that mean ε, and the sunlight is AM1.5G. The sphere is far smaller than the wavelength, and a value for a range is a mean over photon energy.", "r²SCAN puts the filled d bands of Au too high, so any transitions from them begin too low, in a true metal by some tenths of an eV.", "The lowest plasmon is taken as the first energy at which ε₁ rises through zero with an ε₂ under 2, or under 5 if that zero is sharp. The strongest peak of energy loss can lie far higher. Over 8 eV ε₁ often grazes zero, so the plasmon can be many eV wide, and another zero could have counted. Its energy hasn't been tested against measurement."], "structure": {"cell": {"a": 3.915, "b": 10.204, "c": 8.375}, "sites": [["Sc", "4c", 0, 0.0558, 0.25], ["Mg", "8f", 0, 0.3585, 0.0518], ["Au", "4c", 0, 0.7582, 0.25]], "relaxed_in": "r²SCAN", "starting_structure": "a calculated one from the Alexandria database"}, "values": {"unscreened_plasma_energy_of_free_electrons_eV": 4.01, "least_unscreened_plasma_energy_over_polarisations_eV": 3.92, "polarisation_of_plasmon_and_onset": "none, as they are those of the mean ε", "lowest_plasmon_eV": 11.21, "interband_onset_eV": null, "reflectance_percent": {"450 nm": 52, "550 nm": 66, "633 nm": 67, "650 nm": 68}, "permittivity_at_633_nm": {"ε1": -11, "ε2": 14}, "interband_ε2": {"0.5 eV": 81, "0.75 eV": 49, "1 eV": 42, "1.25 eV": 37, "1.5 eV": 28, "2 eV": 14, "3 eV": 8.3, "5 eV": 5.4}, "plasmonic_quality_−ε1/ε2_at_633_nm": 0.8, "colour_CIELAB": {"L*": 84, "a*": -2, "b*": 12, "C*": 12}, "sunlight_absorbed_by_an_opaque_piece_percent": 33, "daylight_through_a_10_nm_film_percent": 34, "width_of_hyperbolic_range_eV": 0.0, "absorption_of_a_small_sphere_in_water_um2_per_um3": {"400 to 700 nm": 26, "700 to 1350 nm": 4.1}, "mean_interband_ε2_from_800_to_2500_nm": 44}, "ground_state": {"method": "r²SCAN", "program": "dft", "energy_above_hull_meV_per_atom": 40, "magnetic_order": "none"}, "notes_on_the_results": {"notes": ["The free electrons' plasma energy is 4.01 eV (4.0 along a, 4.1 along b and 3.9 along c). With the transitions between bands, the lowest plasmon lies at 11.21 eV, where the mean ε₁ rises through zero and ε₂, with the free electrons' part, is 0.69.", "Up to 8 eV, the mean ε₂ of the transitions between bands has a local peak of 8.2 at 4.4 eV. It is already over 1 at 0.3 eV, the lowest energy that is looked at, so no onset is given. A clear window, in which it stays under 1 just above the plasmon, is looked for only where the plasmon lies under 5 eV.", "At 633 nm, by axis, ε is −14 + 17i along a, −14 + 12i along b and −5.8 + 14i along c. Depending on the polarisation, it reflects 70% along a, 74% along b and 58% along c, a contrast of 16 points.", "Between 0.5 and 5 eV, a small sphere of it in water absorbs with its most prominent peak at 4.01 eV, where its cross-section for each volume is 69 μm² per μm³ and ε is −4.0 + 4.2i for the polarisation that absorbs most. By 5 eV that cross-section has risen further, to 98. The sphere's plasmon needs ε₁ near −3.5 and a small ε₂.", "From 3.77 eV to 4.35 eV, ε₁ is negative for one polarisation and positive for another. But to count as hyperbolic it has to be larger in size than ε₂ in both, and no such range is 0.05 eV wide. Within that stretch it comes nearest at 4.04 eV, where ε is −1.8 + 6.0i along a, 2.6 + 6.2i along b and −3.5 + 4.2i along c."]}, "run_times": {"this_property": ["r²SCAN single point with independent-particle optics (8 atoms, 432 k-points, 216-point k-mesh for the optics, 111 bands, k·p interpolation between the k-points): 2.1 min on 4 vCPUs (Intel Xeon)."]}}